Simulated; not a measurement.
{"formula": "Ba2SiS4", "space_group": "Pnma", "property": "Raman spectrum", "method": {"name": "harmonic modes at Γ, from force constants by displacements in r²SCAN+rVV10, and Born charges and Raman tensors by perturbation theory in r²SCAN, with Placzek's formula for a powder's areas at 532 nm and 300 K, off resonance", "program": "The DFT code, with our own scripts for the modes, their symmetries and their areas", "known_error": "In our tests on 40 insulators, half of 110 measured Raman lines were met within 1.4%, and nine in ten within 7%; the line of largest area was the one that is measured strongest in 8 of 10 crystals (whose spectra we took from memory), and no efficiency was set against a measured one."}, "notes": ["Strongest means of largest area. Widths aren't calculated, and a narrow line may stand taller.", "Only a few kinds of bond are examined in naming a mode's motion, so it may also stretch others.", "The remaining notes are on the crystal's structure and ground state.", "The gap in r²SCAN+rVV10 is typically 20 to 30% too narrow, by our tests."], "structure": {"cell": {"a": 8.924, "b": 6.758, "c": 12.035}, "sites": [["Ba", "4c", 0.0204, 0.25, 0.1709], ["Ba", "4c", 0.367, 0.25, 0.911], ["Si", "4c", 0.2677, 0.25, 0.5759], ["S", "4c", 0.003, 0.25, 0.9024], ["S", "4c", 0.1911, 0.25, 0.409], ["S", "8d", 0.1747, 0.5058, 0.6475]], "relaxed_in": "r²SCAN+rVV10", "starting_structure": "a calculated one from the Materials Project"}, "values": {"lines_allowed_by_symmetry": 42, "strongest_line_cm-1": 422, "strongest_line_percent_of_area": 30, "strongest_line_efficiency_1e-9_per_cm_per_sr": 350, "total_efficiency_1e-9_per_cm_per_sr": 1100, "lines": [{"frequency_cm-1": 34, "symmetry": "Ag", "area_percent_of_strongest": null, "kinetic_energy_and_motion": "Ba 66%, S 31%"}, {"frequency_cm-1": 41, "symmetry": "B2g", "area_percent_of_strongest": null, "kinetic_energy_and_motion": "Ba 81%, S 18%"}, {"frequency_cm-1": 51, "symmetry": "B1g", "area_percent_of_strongest": 7, "kinetic_energy_and_motion": "Ba 94%"}, {"frequency_cm-1": 55, "symmetry": "B3g", "area_percent_of_strongest": 2, "kinetic_energy_and_motion": "Ba 77%, S 23%"}, {"frequency_cm-1": 61, "symmetry": "B3g", "area_percent_of_strongest": 13, "kinetic_energy_and_motion": "S 78%, Ba 22%; turns SiS₄ groups"}, {"frequency_cm-1": 64, "symmetry": "B1g", "area_percent_of_strongest": "<1", "kinetic_energy_and_motion": "S 51%, Ba 43%"}, {"frequency_cm-1": 64, "symmetry": "Ag", "area_percent_of_strongest": 15, "kinetic_energy_and_motion": "Ba 86%"}, {"frequency_cm-1": 71, "symmetry": "B3g", "area_percent_of_strongest": 1, "kinetic_energy_and_motion": "Ba 90%"}, {"frequency_cm-1": 73, "symmetry": "B2g", "area_percent_of_strongest": 2, "kinetic_energy_and_motion": "Ba 91%"}, {"frequency_cm-1": 76, "symmetry": "Ag", "area_percent_of_strongest": 7, "kinetic_energy_and_motion": "Ba 94%"}, {"frequency_cm-1": 80, "symmetry": "Ag", "area_percent_of_strongest": 2, "kinetic_energy_and_motion": "Ba 78%, S 17%"}, {"frequency_cm-1": 90, "symmetry": "B2g", "area_percent_of_strongest": "<1", "kinetic_energy_and_motion": "Ba 85%"}, {"frequency_cm-1": 90, "symmetry": "B1g", "area_percent_of_strongest": 2, "kinetic_energy_and_motion": "Ba 51%, S 49%"}, {"frequency_cm-1": 103, "symmetry": "B2g", "area_percent_of_strongest": "<1", "kinetic_energy_and_motion": "Ba 85%"}, {"frequency_cm-1": 108, "symmetry": "B3g", "area_percent_of_strongest": 2, "kinetic_energy_and_motion": "S 81%, Si 16%; shifts SiS₄ groups"}, {"frequency_cm-1": 112, "symmetry": "Ag", "area_percent_of_strongest": 9, "kinetic_energy_and_motion": "S 52%, Ba 41%"}, {"frequency_cm-1": 114, "symmetry": "B1g", "area_percent_of_strongest": 3, "kinetic_energy_and_motion": "S 81%; shifts SiS₄ groups"}, {"frequency_cm-1": 123, "symmetry": "B2g", "area_percent_of_strongest": "<1", "kinetic_energy_and_motion": "S 72%, Ba 16%; shifts SiS₄ groups"}, {"frequency_cm-1": 124, "symmetry": "B3g", "area_percent_of_strongest": 7, "kinetic_energy_and_motion": "S 93%; turns SiS₄ groups"}, {"frequency_cm-1": 134, "symmetry": "Ag", "area_percent_of_strongest": 10, "kinetic_energy_and_motion": "S 75%, Ba 16%"}, {"frequency_cm-1": 136, "symmetry": "B1g", "area_percent_of_strongest": "<1", "kinetic_energy_and_motion": "S 97%; turns SiS₄ groups"}, {"frequency_cm-1": 139, "symmetry": "B2g", "area_percent_of_strongest": 4, "kinetic_energy_and_motion": "S 63%, Ba 27%"}, {"frequency_cm-1": 156, "symmetry": "Ag", "area_percent_of_strongest": 3, "kinetic_energy_and_motion": "S 76%, Si 15%; shifts SiS₄ groups"}, {"frequency_cm-1": 168, "symmetry": "B2g", "area_percent_of_strongest": 1, "kinetic_energy_and_motion": "S 78%, Si 17%; shifts SiS₄ groups"}, {"frequency_cm-1": 191, "symmetry": "B1g", "area_percent_of_strongest": 12, "kinetic_energy_and_motion": "S 99%; bends SiS₄ groups"}, {"frequency_cm-1": 195, "symmetry": "B3g", "area_percent_of_strongest": 6, "kinetic_energy_and_motion": "S 99%; bends SiS₄ groups"}, {"frequency_cm-1": 198, "symmetry": "Ag", "area_percent_of_strongest": 17, "kinetic_energy_and_motion": "S 89%; bends SiS₄ groups"}, {"frequency_cm-1": 202, "symmetry": "B2g", "area_percent_of_strongest": 30, "kinetic_energy_and_motion": "S 93%; bends SiS₄ groups"}, {"frequency_cm-1": 243, "symmetry": "Ag", "area_percent_of_strongest": 26, "kinetic_energy_and_motion": "S 82%, Si 18%; bends SiS₄ groups"}, {"frequency_cm-1": 243, "symmetry": "B1g", "area_percent_of_strongest": 2, "kinetic_energy_and_motion": "S 79%, Si 20%; bends SiS₄ groups"}, {"frequency_cm-1": 244, "symmetry": "B3g", "area_percent_of_strongest": 3, "kinetic_energy_and_motion": "S 81%, Si 19%; bends SiS₄ groups"}, {"frequency_cm-1": 247, "symmetry": "B2g", "area_percent_of_strongest": 4, "kinetic_energy_and_motion": "S 79%, Si 19%; bends SiS₄ groups"}, {"frequency_cm-1": 268, "symmetry": "B2g", "area_percent_of_strongest": 2, "kinetic_energy_and_motion": "S 89%; bends SiS₄ groups"}, {"frequency_cm-1": 269, "symmetry": "Ag", "area_percent_of_strongest": 19, "kinetic_energy_and_motion": "S 86%; bends SiS₄ groups"}, {"frequency_cm-1": 421, "symmetry": "B2g", "area_percent_of_strongest": "<1", "kinetic_energy_and_motion": "S 98%; stretches Si–S symmetrically"}, {"frequency_cm-1": 422, "symmetry": "Ag", "area_percent_of_strongest": 100, "kinetic_energy_and_motion": "S 98%; stretches Si–S symmetrically"}, {"frequency_cm-1": 512, "symmetry": "Ag", "area_percent_of_strongest": 6, "kinetic_energy_and_motion": "Si 62%, S 38%; stretches Si–S antisymmetrically"}, {"frequency_cm-1": 521, "symmetry": "B2g", "area_percent_of_strongest": "<1", "kinetic_energy_and_motion": "Si 61%, S 39%; stretches Si–S antisymmetrically"}, {"frequency_cm-1": 538, "symmetry": "B1g", "area_percent_of_strongest": "<1", "kinetic_energy_and_motion": "Si 62%, S 38%; stretches Si–S antisymmetrically"}, {"frequency_cm-1": 541, "symmetry": "B3g", "area_percent_of_strongest": 1, "kinetic_energy_and_motion": "Si 63%, S 37%; stretches Si–S antisymmetrically"}, {"frequency_cm-1": 546, "symmetry": "Ag", "area_percent_of_strongest": 7, "kinetic_energy_and_motion": "Si 64%, S 36%; stretches Si–S antisymmetrically"}, {"frequency_cm-1": 554, "symmetry": "B2g", "area_percent_of_strongest": "<1", "kinetic_energy_and_motion": "Si 63%, S 37%; stretches Si–S antisymmetrically"}], "optical_modes_by_where_symmetry_allows_them": {"Raman": "13Ag + 8B1g + 13B2g + 8B3g", "infrared": "12B1u + 7B2u + 12B3u", "neither Raman nor infrared": "8Au"}, "mean_electronic_permittivity": 4.77}, "ground_state": {"method": "r²SCAN+rVV10", "program": "dft", "energy_above_hull_meV_per_atom": 0, "magnetic_order": "none"}, "notes_on_the_results": {"notes": ["Its lines under 50 cm⁻¹ aren't counted among the strongest, in the shares or in the efficiencies. They lie close to the laser's own line, and their areas go nearly as the inverse square of an unsure frequency. As calculated, and in percent of the strongest line above 50 cm⁻¹, those areas are 12 at 34 and 19 at 41 cm⁻¹.", "In the vibration at 422 cm⁻¹, with the largest move of an atom taken as 0.1 Å, the first-order changes of length include +0.06 to +0.12 Å for Si–S (2.10 to 2.12 Å long) and −0.10 to +0.03 Å for Ba–S (3.09 to 3.61 Å long, and changing most at 3.25).", "For the three strongest lines above 50 cm⁻¹, the sites with at least 15% of the kinetic energy are: S3 (40%), S1 (30%) and S2 (28%) in the Ag line at 422 cm⁻¹; S2 (38%), S3 (33%) and S1 (22%) in the B2g line at 202 cm⁻¹; S3 (41%), S2 (24%), Si (18%) and S1 (17%) in the Ag line at 243 cm⁻¹. An element's sites are numbered in the structure's order.", "A separate calculation of its harmonic spectrum, by frozen waves, found no imaginary mode at its own wavevectors."]}, "run_times": {"this_property": ["r²SCAN+rVV10 finite-difference Γ-point phonons with their ground state (28 atoms, 18 k-points): 2.9 min on 16 vCPUs (AMD EPYC).", "r²SCAN DFPT permittivity and Born charges with their ground state (28 atoms, 18 k-points, further k-points of its own for the field's response): 80 s on 16 vCPUs (AMD EPYC).", "r²SCAN DFPT Raman tensors and χ⁽²⁾ with their ground state (28 atoms, 12 k-points, 60-point k-mesh for the density and further k-points of its own for the field's response): 3.9 min on 16 vCPUs (AMD EPYC).", "Together these used 2.2 vCPU-hours."]}}